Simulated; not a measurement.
{"formula": "YCoIr2Ga4", "space_group": "R-3m", "property": "magnetic ground state among collinear orders", "method": {"name": "r²SCAN", "program": "dft", "known_error": "On metals of V to Ni other than oxides and halides in our tests, it told rightly whether a magnet has a net moment or is an antiferromagnet in 82 of 96, made strong magnets' net moments 14% too large on average, and gave moments to 13 of 22 that have no magnetic order. Its competing phases and elements may have used any of our builds. Put on one zero, their energies agreed within 0.13 meV per atom in nine of ten, but about one magnetic run in fifty ended in another state."}, "notes": ["The moments are spins alone, and a site's is that within a sphere whose radius is about 0.4 of its atom's shortest bond.", "The values with spin–orbit coupling rest on a further run, with no atom moved and the spins started along c. All the others leave it out.", "r²SCAN puts the magnetic metals Cr, Fe and Co too low in energy beside many of their compounds, so one that has been made can seem unstable, most of all where that element is among its competing phases.", "Plain r²SCAN's moments in the antiferromagnetic metals that we tested were about right where the measured ones are large, but 1 to 2 μB too high where those are about 2 μB or less. Plain r²SCAN also gives moments, small or large, to many metals that have no magnetic order."], "caution": "Some of these results are doubtful; see the notes after them.", "structure": {"cell": {"a": 4.178, "c": 25.382}, "sites": [["Y", "3a", 0, 0, 0], ["Co", "3b", 0, 0, 0.5], ["Ir", "6c", 0, 0, 0.2361], ["Ga", "6c", 0, 0, 0.134], ["Ga", "6c", 0, 0, 0.4016]], "relaxed_in": "r²SCAN", "starting_structure": "a calculated one from the Alexandria database"}, "values": {"magnetic_order": "antiferromagnetic", "kind_of_order_is_decided_in_this_method": true, "net_moment_μB_per_formula_unit": 0.0, "site_moments_μB": {"Co": [1.22, -1.22]}, "with_spin_orbit": {"sizes_of_spin_moments_μB": {"Co": 1.2}}, "without_it_on_the_same_k_points": {"sizes_of_spin_moments_μB": {"Co": 1.19}}, "list_of_orders": [{"order": "the ground state's order (spins opposed in 2/3 of the Co–Co pairs at 4.18 Å, 1/3 at 7.24 Å and 1/3 at 8.77 Å)", "energy_meV_per_magnetic_atom": -54}, {"order": "spins opposed in 2/3 of the Co–Co pairs at 4.18 Å, 2/3 at 7.24 Å and 2/3 at 8.77 Å", "energy_meV_per_magnetic_atom": -42}, {"order": "spins opposed in 2/3 of the Co–Co pairs at 4.18 Å, 2/3 at 7.24 Å and 1/3 at 8.77 Å", "energy_meV_per_magnetic_atom": -32}, {"order": "parallel spins (1.0 μB on Co)", "energy_meV_per_magnetic_atom": 0}]}, "ground_state": {"method": "r²SCAN", "program": "dft", "energy_above_hull_meV_per_atom": 101}, "notes_on_the_results": {"notes": ["By their coarse meshes of k-points, the list's energies can be several meV off.", "Spins are opposed in 2/3 of the Co–Co pairs at 4.18 Å. The spins form (110) layers 2.1 Å apart, two up and two down.", "This is the lowest state found from six collinear starts. The list's distances and energies, per Co, are from rougher runs with fewer k-points, on the structure relaxed from parallel spins. With the two compared states relaxed and with the full k-points, this state lies 59 meV per Co below parallel spins. The list leaves out further states, from +5.7 up.", "By our own fit to the orders' energies, the Co–Co pairs at 4.18 Å favour opposed spins, yet this order has 1/3 of them parallel. So a non-collinear order, which this search leaves out, is likely to be lower.", "In its magnetic order, a distortion shifts atoms by up to 0.02 Å, which is averaged out in the structure that is given."]}}